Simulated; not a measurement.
{"formula": "InSiPo", "space_group": "R-3m", "property": "refractive index and optical absorption", "method": {"name": "r²SCAN+rVV10 by independent particles, moved to HSE06's gap, without excitons, local fields, phonons or spin–orbit coupling", "program": "dft", "known_error": "In our test on PbTe, whose gap spin–orbit coupling nearly closes, this method falsely made it a solar cell of 28% efficiency."}, "notes": ["The onsets share the error of HSE06's gap. We have no test against measurement on compounds of Po or At, and in our tests on 56 of Tl, Pb or Bi, HSE06 without spin–orbit coupling missed the measured gap by 0.5 eV on average, and was usually too wide.", "Coordinates of k are in the reciprocal axes of the conventional cell.", "The remaining notes are on the crystal's structure and ground state.", "Nearly all the compounds of Po from which the hull is built are copies of like elements' compounds, so a missing competing phase is likelier than usual.", "Without spin–orbit coupling, the gap in r²SCAN+rVV10 of a compound of Pb, Bi or Po can be far wider than the real one, as it is in PbTe and Bi₂Te₃.", "With spin–orbit coupling a gap in r²SCAN+rVV10 is usually too narrow, so it needn't be nearer the real one than the gap without."], "caution": "Some of these results are doubtful; see the notes after them.", "values": {"refractive_index_at_long_wavelengths": 3.42, "electronic_permittivity": 11.7, "refractive_index_at_589_nm": 4.19, "refractive_index_at_589_nm_by_polarisation": {"across c": 4.21, "along c": 4.15}, "birefringence_at_long_wavelengths": 0.047, "birefringence_at_589_nm": 0.059, "abbe_number": null, "onset_of_direct_absorption_at_1_per_μm_eV": 1.42, "onset_above_band_gap_eV": 0.92, "onset_of_direct_absorption_at_10_per_μm_eV": 2.14, "direct_absorption_at_589_nm_per_μm": 8.6, "efficiency_of_an_ideal_solar_cell_0.5_μm_thick_by_direct_absorption_percent": 8.8}, "structure": {"cell": {"a": 4.164, "c": 37.254}, "sites": [["In", "6c", 0, 0, 0.2549], ["Si", "6c", 0, 0, 0.3242], ["Po", "6c", 0, 0, 0.1208]], "relaxed_in": "r²SCAN+rVV10", "starting_structure": "a guess, made by putting other elements into a structure that a learned potential had relaxed, and scaling its cell"}, "ground_state": {"method": "r²SCAN+rVV10", "program": "dft", "energy_above_hull_meV_per_atom": 132, "magnetic_order": "none"}, "notes_on_the_results": {"notes": ["Spin–orbit coupling takes much of HSE06's gap, so this spectrum, which lacks it, may be far from the real one.", "Every transition is moved up by 0.26 eV, which makes the least direct gap 0.49 eV, as in HSE06. That is also its band gap.", "The transition across r²SCAN+rVV10's least direct gap, at the zone-boundary point k = (0, 0, 1.5), is weak: its Kane energy 2|p|²/m is 0.47 eV, as a mean over polarisations (0.00 across c and 1.4 along c). The first transition at that point whose mean Kane energy is 1 eV or more lies 0.11 eV higher.", "Direct absorption that is under 1 per μm, but can still matter in a thick piece, begins at the least direct gap of 0.49 eV.", "The polarisations' onsets lie close together: their spread, from where one reaches 1 per μm to where all do, is 0.08 eV.", "Up to 7 eV, the mean ε₂, smoothed by 0.1 eV, has peaks of 0.44 at 0.7 eV and 24 at 3.7 eV.", "Light of 589 nm lies above the direct gap, so the index there is the real part of a complex one, which we haven't tested and which can change fast with the wavelength. The mean index rises by 0.3429 from 656 to 486 nm, for an Abbe number of 9.3, which doesn't count, since the crystal absorbs at or near those wavelengths.", "Sunlight (AM1.5G) offers 66.8 mA/cm² above the band gap of 0.49 eV, of which a film 500 nm thick on a mirror, with no reflection at its front, absorbs 42.6. With only the radiative loss of a perfect absorber with that gap, a film's efficiency would be 8.8%. That is as uncertain as the absorption near the edge.", "The shift exceeds the gap that it corrects, so the strength of the absorption near the edge is uncertain. Local fields would lower the index and the absorption most for light polarised perpendicular to its layers. In our tests on four layered semiconductors, that index less the one within the layers was 0.2 to 0.6 too high, so a large birefringence may be half the real one, and a small one many times too small or of the wrong sign. If p, d or f levels of Po form a band edge, spin–orbit coupling mixes them, which can brighten a weak or forbidden transition, though not one that parity forbids.", "Spin–orbit coupling, which is left out, leaves little or no band gap, and may move the onsets too. The absorption at 589 nm could then be much stronger. A solar cell's efficiency could be far from this one."]}, "run_times": {"this_property": ["HSE06 single point with band energies, 2 runs (6 atoms, 100 k-points): 14 s (bands at 2 k-points) and 15 s (bands at 3 k-points) on 16 vCPUs (AMD EPYC).", "r²SCAN+rVV10 single point with independent-particle optics, 2 runs (6 atoms, 196 k-points): 31 s (1 k-point for the optics, 9 empty bands) and 4.5 min (34 empty bands, k·p interpolation between the k-points) on 4 vCPUs (Intel Xeon).", "Together these used 28 vCPU-minutes."]}}